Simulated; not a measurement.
{"formula": "Zr4VNi4P4", "space_group": "I4/m", "property": "Bader charges", "method": {"name": "r²SCAN, with Bader's analysis of the density", "program": "our DFT code", "known_error": "In our tests on over 100 crystals, our DFT code's and VASP's mean charges of an element differed by 0.01 e in the median, and by about 0.3 e at most, in perchlorates, where our DFT code's match a calculation with all the electrons."}, "notes": ["A Bader charge is not an oxidation state: in a salt it's usually smaller, and in an alloy it also counts how the atoms share the space.", "Our own script averages the atoms' charges, and gives any maximum of the density on a bond between two like atoms of a non-metal or metalloid to those atoms.", "Electrons between the atoms, as in an electride, count as an atom's unless the density has a maximum there."], "structure": {"cell": {"a": 10.04, "c": 3.655}, "sites": [["Zr", "8h", 0.3029, 0.3732, 0], ["V", "2a", 0, 0, 0], ["Ni", "8h", 0.108, 0.5803, 0], ["P", "8h", 0.0561, 0.2578, 0]], "relaxed_in": "r²SCAN", "starting_structure": "a calculated one, made by putting other elements into a structure from the Materials Project or the Crystallography Open Database and relaxing it with the learned potential PET-OMat"}, "values": {"mean_charges_e": {"Zr": 1.48, "V": 0.41, "Ni": -0.14, "P": -1.45}, "mean_basin_volumes_Å3": {"Zr": 13.4, "V": 13.9, "Ni": 11.7, "P": 17.4}}, "ground_state": {"method": "r²SCAN", "program": "our DFT code", "energy_above_hull_meV_per_atom": 69, "magnetic_order": "none"}, "run_times": {"this_property": ["Our DFT code, r²SCAN single point with Bader charges (13 atoms, 648 k-points): 17 s on 16 vCPUs (AMD EPYC)."]}}